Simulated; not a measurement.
{"formula": "Bi4GeTe6S", "space_group": "P-3m1", "property": "band gap under pressure", "method": {"name": "r²SCAN+rVV10, from cells of slightly less and more volume with the shape and atoms relaxed, at 0 K", "program": "dft", "known_error": "In our tests of r²SCAN on nine mostly stiff crystals without moments, the gap's dE/d ln V was on average 1.0 eV from the measured one and its dE/dP 7 meV per GPa, though a soft crystal's error per GPa can be many times that."}, "notes": ["Its molecules, chains or layers are only weakly bound to one another, so the modulus, and any slope per GPa, is rough.", "The remaining notes are on the crystal's structure and ground state.", "Without spin–orbit coupling, the gap in r²SCAN+rVV10 of a compound of Pb, Bi or Po can be far wider than the real one, as it is in PbTe and Bi₂Te₃.", "With spin–orbit coupling a gap in r²SCAN+rVV10 is usually too narrow, so it needn't be nearer the real one than the gap without."], "caution": "Some of these results are doubtful; see the notes after them.", "values": {"gap_slope_with_pressure_meV_per_GPa": -72.5, "gap_slope_with_log_volume_eV": 2.15, "least_direct_gap_slope_with_log_volume_eV": 2.15, "hydrostatic_bulk_modulus_GPa": 29.7}, "structure": {"cell": {"a": 4.302, "c": 24.113}, "sites": [["Bi", "2d", "1/3", "2/3", 0.1562], ["Bi", "2d", "1/3", "2/3", 0.4291], ["Ge", "1a", 0, 0, 0], ["Te", "2c", 0, 0, 0.229], ["Te", "2d", "1/3", "2/3", 0.6437], ["Te", "2d", "1/3", "2/3", 0.9312], ["S", "1b", 0, 0, 0.5]], "relaxed_in": "r²SCAN+rVV10", "starting_structure": "a calculated one, made by putting other elements into a structure from the Materials Project or the Crystallography Open Database and relaxing it with the learned potential PET-OMat"}, "ground_state": {"method": "r²SCAN+rVV10", "program": "dft", "energy_above_hull_meV_per_atom": 18, "band_gap_eV": 0.6, "band_gap_with_spin_orbit_eV": 0.0, "magnetic_order": "none"}, "notes_on_the_results": {"notes": ["With 2% less and more volume (steps of 0.02 in ln V), and the shape and atoms relaxed, the pressure changes by +0.66 and −0.53 GPa, which is a bulk modulus of 29.7 GPa. Each 1% of volume changes a by 0.17% and c by 0.66%.", "The r²SCAN+rVV10 gap changes by −43 meV when squeezed and by +43 meV when stretched, so dE/d ln V is 2.15 eV and dE/dP is −72.5 meV per GPa.", "The gap stays direct, so the least direct gap has nearly the same slope.", "Spin–orbit coupling closes the gap in r²SCAN+rVV10, so these values, which leave it out, may be far off."]}, "run_times": {"this_property": ["r²SCAN+rVV10 relaxation in a fixed cell, 5 runs (12 atoms, 144 k-points): from 10 s (4 steps) to 27 s (5 steps) on 16 vCPUs (AMD EPYC), summing to 81 s.", "r²SCAN+rVV10 single point with band energies, 3 runs (12 atoms, 98 k-points): from 8 s (bands at 26 k-points) to 12 s (bands at 27 k-points) on 16 vCPUs (AMD EPYC), summing to 31 s.", "Together these used 30 vCPU-minutes."]}}